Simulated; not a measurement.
{"formula": "EuIn2As2", "space_group": "P6_3/mmc", "property": "relaxed structure and ground state", "method": {"name": "r²SCAN0", "program": "our DFT code", "in_general": "The crystal is relaxed with density functional theory in our DFT code, a plane-wave PAW code, using r²SCAN0, a hybrid of r²SCAN with a quarter of exact exchange, with spin. DFT starts from a learned potential's guess (PET-MAD or PET-OMat) where that lies near the starting structure, and from the starting structure too where the guess goes far. A few collinear magnetic orders are tried wherever a moment survives, and the relaxation keeps the starting symmetry unless such an order lowers it. All this is at 0 K, for perfectly ordered crystals, without zero-point energy, spin–orbit coupling, a Hubbard U or long-range dispersion forces. Here r²SCAN relaxes each crystal first and searches its magnetic orders. r²SCAN0 then relaxes it again on a coarser k-mesh, and its energy is corrected to the usual mesh by the change that r²SCAN shows between the two. In HSE06, where we tested it, that leaves an error of about 2 meV per atom in an insulator, and up to 20 in a metal. Where both functionals give a crystal no moments and a gap of over 0.15 eV, and r²SCAN shows that the coarser mesh displaces its structure, that is corrected in the same way.", "caveats": ["With divalent europium a hybrid's gap can depend on the code. In HSE06, on the same structures of 18 such crystals, VASP's gap was 6 to about 75% narrower than that of our DFT code, with a median of 13%. The difference was mostly about 0.2 eV, so it matters most in narrow gaps. Our DFT code is probably nearer to HSE06's own result, since its all-electron and PAW gaps agreed within 3% in three such crystals, though no independent code has confirmed that."]}, "notes": ["Eu's 4f electrons are in the valence. Functionals often place such levels poorly, and we haven't tested r²SCAN0 on them."], "caution": "Some of these results are doubtful; see the notes after them.", "structure": {"cell": {"a": 4.218, "c": 17.998}, "sites": [["Eu", "2a", 0, 0, 0], ["In", "4f", "1/3", "2/3", 0.1729], ["As", "4f", "1/3", "2/3", 0.6083]], "relaxed_in": "r²SCAN0", "starting_structure": "a measured one from the Crystallography Open Database", "before_relaxation": {"space_group": "P6_3/mmc", "cell": {"a": 4.207, "c": 17.889}, "sites": [["Eu", "2a", 0, 0, 0], ["In", "4f", "1/3", "2/3", 0.1727], ["As", "4f", "1/3", "2/3", 0.6075]]}}, "values": {"volume_Å3_per_atom": 27.73, "density_g_per_cm3": 6.36, "formation_energy_eV_per_atom": -0.871, "band_gap_eV": 0.94, "least_direct_gap_eV": 0.94, "magnetic_order": "antiferromagnetic", "net_spin_moment_μB_per_formula_unit": 0.0, "largest_atomic_spin_moment_μB": 6.95}, "measured": ["Measured at 90 K: a = 4.207 Å and c = 17.889 Å (Goforth et al., Inorganic Chemistry, 2008; COD 4306483). The relaxed volume is 1.1% larger. In the measured cell, the relaxed fractional coordinates put every atom within 0.02 Å of its measured place."], "notes_on_the_results": {"notes": ["Relaxed EuIn₂As₂: space group P6_3/mmc, 10 atoms in the primitive cell, 27.73 Å³ per atom, 6.36 g/cm³", "Neighbours: Eu has 6 As at 3.12 Å [EuAs₆ octahedron, angles 85 to 95°]. In has 3 As at 2.70 Å and 1 In at 2.78 Å [InAs₃, with angles of 103°]. As has 3 In at 2.70 Å and 3 Eu at 3.12 Å. The shortest Eu–In distance is 3.95 Å.", "Formation energy: −0.871 eV per atom, from distorted bcc Eu (space group Cmme, antiferromagnetic in the lowest state that our search found in r²SCAN0), tetragonal In (space group I4/mmm) and grey As (space group R-3m).", "Magnetism: antiferromagnetic, with no net moment. Spins are parallel out to 8.44 Å, and opposed in all of the Eu–Eu pairs at 9.00 Å and in all at 9.94 Å. The spins form alternating (001) layers, 9.0 Å apart. The moments within atomic spheres, whose radii are about 0.4 of each atom's shortest bond and so grow with it, are Eu ±6.95 μB. r²SCAN searched the magnetic orders from seven collinear starts, and its best with opposed spins was then relaxed in r²SCAN0, as were parallel spins. In r²SCAN0 it lies 1.1 meV per Eu below them. In r²SCAN itself, the best order with opposed spins lies 0.8 meV per Eu above parallel spins.", "r²SCAN had relaxed the crystal to 27.83 Å³ per atom.", "The first relaxation, in r²SCAN, ended with no gap, so r²SCAN0 was also started from the starting structure. That start ended within 4 meV per atom of the first, which is too near to rank them on these k-meshes. The first one's result is given.", "Band gap (r²SCAN0): 0.94 eV, direct, at Γ. On this structure r²SCAN has no gap."]}, "run_times": {"this_calculation": ["Our DFT code, r²SCAN single point, 14 runs (10 atoms, spin-polarised): from 12 s (72 k-points) to 53 s (288 k-points, light settings) on 4 vCPUs (Intel Xeon), summing to 8.1 min.", "Our DFT code, r²SCAN single point, 22 runs (spin-polarised): from 7 s (10 atoms, 432 k-points) to 4.0 min (40 atoms, 72 k-points, light settings) on 16 vCPUs, summing to 17 min.", "Our DFT code, r²SCAN relaxation (10 atoms, 243 k-points, spin-polarised, 5 steps): 54 s on 16 vCPUs (Intel Xeon).", "Our DFT code, r²SCAN0 single point, 5 runs (10 atoms, spin-polarised): from 55 s to 3.9 min (both of those: 72 k-points) on 16 vCPUs, summing to 11 min.", "Our DFT code, PBEsol+U single point, 7 runs (10 atoms, 16 k-points, spin-polarised): 7 to 23 s each on 4 vCPUs (Intel Xeon), summing to 1.8 min.", "Our DFT code, PBEsol+U search for the lowest filling of the orbitals, 2 runs (10 atoms, 16 k-points, spin-polarised, light settings): 30 to 40 s each on 4 vCPUs (Intel Xeon).", "Our DFT code, r²SCAN0 single point, 5 runs (10 atoms, spin-polarised): from 1.8 min (72 k-points) to 8.2 min (98 k-points) on 16 vCPUs, summing to 18 min.", "Our DFT code, r²SCAN0 relaxation, 4 runs (10 atoms, 72 k-points, spin-polarised, 5 steps): 3.0 to 13 min each on 16 vCPUs, summing to 28 min.", "Our DFT code, r²SCAN single point with band energies, 4 runs (10 atoms, 432 k-points, spin-polarised): from 14 s (bands at 16 k-points) to 95 s (bands at 88 k-points) on 16 vCPUs, summing to 2.8 min.", "Our DFT code, r²SCAN0 single point with band energies, 2 runs (10 atoms, 98 k-points, bands at 3 k-points, spin-polarised): 3.2 to 3.6 min each on 16 vCPUs (Intel Xeon).", "Together these used 23 vCPU-hours."]}}